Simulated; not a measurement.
{"formula": "Y3Sc7Pt4", "space_group": "C2/m", "property": "Bader charges", "method": {"name": "r²SCAN, with Bader's analysis of the density", "program": "our DFT code", "known_error": "In our tests on over 100 crystals, our DFT code's and VASP's mean charges of an element differed by 0.01 e in the median, and by about 0.3 e at most, in perchlorates, where our DFT code's match a calculation with all the electrons."}, "notes": ["Sites are numbered by element in the order of the structure's list, and are given only where an element's atoms differ by 0.05 e or more.", "A Bader charge is not an oxidation state: in a salt it's usually smaller, and in an alloy it also counts how the atoms share the space.", "Our own script averages the atoms' charges, and gives any maximum of the density on a bond between two like atoms of a non-metal or metalloid to those atoms.", "Electrons between the atoms, as in an electride, count as an atom's unless the density has a maximum there.", "The values leave out spin–orbit coupling.", "The remaining notes are on the crystal's structure and ground state.", "r²SCAN can give a metal moments that are too large, or that the real one lacks, and can choose the wrong order."], "caution": "The crystal's structure or ground state is in some doubt; see the notes after the results.", "values": {"mean_charges_e": {"Y": 1.49, "Sc": 1.12, "Pt": -3.08}, "charges_of_unlike_sites_e": {"Y1": 1.76, "Y2": 1.36, "Sc1": 0.53, "Sc2": 1.2, "Sc3": 1.44, "Sc4": 1.02, "Pt1": -3.23, "Pt2": -2.94}, "mean_basin_volumes_Å3": {"Y": 18.6, "Sc": 15.0, "Pt": 39.0}}, "structure": {"cell": {"a": 16.545, "b": 4.533, "c": 10.417, "beta": 125.82}, "sites": [["Y", "2a", 0, 0, 0], ["Y", "4i", 0.3087, 0, 0.3041], ["Sc", "2c", 0, 0, 0.5], ["Sc", "4i", 0.1651, 0, 0.4203], ["Sc", "4i", 0.3079, 0, 0.968], ["Sc", "4i", 0.4916, 0, 0.7125], ["Pt", "4i", 0.1068, 0, 0.8394], ["Pt", "4i", 0.3293, 0, 0.7244]], "relaxed_in": "r²SCAN", "starting_structure": "a calculated one from the Alexandria database"}, "ground_state": {"method": "r²SCAN", "program": "our DFT code", "energy_above_hull_meV_per_atom": 75, "magnetic_order": "ferromagnetic", "kind_of_order_is_decided_in_this_method": false}, "notes_on_the_results": {"notes": ["The remaining notes are on the crystal's structure and ground state.", "The magnetic order is undecided, since the lowest states are too close to rank with confidence."]}, "run_times": {"this_property": ["Our DFT code, r²SCAN single point with Bader charges (14 atoms, 320 k-points, spin-polarised): 2.0 min on 16 vCPUs (Intel Xeon)."]}}